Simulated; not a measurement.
{"formula": "Sc6RuPd", "space_group": "I4/mmm", "property": "Mössbauer parameters", "of": {"nucleus": "99Ru"}, "method": {"name": "r²SCAN", "program": "dft", "known_error": "In our tests its isomer shifts missed 11 measured ones by 0.06 mm/s on average, of a range of 1.9."}, "notes": ["The parameters are for atoms at rest. Velocities are for the γ ray of 89.4 keV. The coupling is eQVzz, for the excited level's tabulated quadrupole moment Q of +231 mb (Stone, IAEA, INDC(NDS)-0833, 2021).", "The hyperfine field rests on the calculated magnetic order, leaves out its orbital and dipolar parts, which can be as large, and isn't given as a value. In our tests on two oxides, with parallel spins, it was 0.9 and 2.9 times the measured one.", "The isomer shift is against Ru metal, from the density at the nucleus by a straight line that is fitted to the measured shifts of 11 sites. Four of those are complex ions, which we calculated in salts of our own choice. We haven't compared this nucleus's calculated couplings with measured ones.", "The gradients are those of the magnetic state, whose order, uneven filling of the orbitals or slight distortion can give a site a gradient or an asymmetry that the structure's symmetry forbids.", "The remaining notes are on the crystal's structure and ground state.", "r²SCAN can give a metal moments that are too large, or that the real one lacks, and can choose the wrong order."], "structure": {"cell": {"a": 4.663, "c": 15.563}, "sites": [["Sc", "4e", 0, 0, 0.2465], ["Sc", "8g", 0, 0.5, 0.0999], ["Ru", "2a", 0, 0, 0], ["Pd", "2b", 0, 0, 0.5]], "relaxed_in": "r²SCAN", "starting_structure": "a calculated one from the Alexandria database"}, "values": {"sites": {"Ru": {"isomer_shift_mm_per_s": 0.04, "quadrupole_coupling_mm_per_s": -0.33, "Vzz_1e21_V_per_m2": -4.32, "asymmetry": 0, "Vzz_axis": "along c", "contact_hyperfine_field_T": null}}}, "ground_state": {"method": "r²SCAN", "program": "dft", "energy_above_hull_meV_per_atom": 74, "magnetic_order": "ferromagnetic"}, "notes_on_the_results": {"notes": ["At Ru the calculation gives a contact hyperfine field of +12.7 T, counted as positive along the crystal's net spin moment.", "By Löwdin's projections, Ru's d orbitals hold 7.64 electrons, and dxy + dx²−y² − (dxz + dyz)/2 − dz² is −0.02, with z along the axis of Vzz. These counts move charge from anions to cations, so they compare only between sites with like neighbours, and to about 0.03 electron. A positive imbalance makes Vzz more positive, but uneven p orbitals, which aren't counted, often outweigh it."]}, "run_times": {"this_property": ["r²SCAN single point with electric field gradients, 2 runs (8 atoms, spin-polarised): 36 s (1,125 k-points) and 42 s (2,352 k-points) on 16 vCPUs (Intel Xeon).", "r²SCAN single point (8 atoms, 512 k-points, spin-polarised): 66 s on 4 vCPUs (Intel Xeon).", "Together these used 25 vCPU-minutes."]}}